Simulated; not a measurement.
{"property": "core-level binding energies and their shifts (XPS)", "surface": "hydroxylated monoclinic ZrO₂(-111), with 4.5 bridging OH per nm²", "species": "Hhfac (hexafluoroacetylacetone (enol)), after a reaction on the surface. It is split into C5HF6O2 (bonded to the surface's Zr) and H (bonded to the surface's O). Within the adsorbate 1 O–H bond opened. Within the slab 1 Zr–O bond opened.", "structure_from": "r²SCAN+rVV10 in our DFT code relaxed it, after a search with a learned potential. That search was for the whole adsorbate and met this product on the way, so other products may lie lower, and the barrier to it wasn't calculated. In that functional it lies at -2.10 eV from the clean slab and the free adsorbate.", "series": ["Core levels of the products of the adsorption of the β-diketones on hydroxylated monoclinic ZrO₂(-111), with 4.5 bridging OH per nm², changing the end groups", "Core levels of the products of the adsorption of Hhfac on hydroxylated crystalline oxides, changing the oxide", "Core levels of the products of the adsorption of Hhfac on monoclinic ZrO₂(-111), changing how the surface is ended"], "slab": "The slab was cut from the bulk crystal, with 3 trilayers, of which the lowest is held. Water was split on it, at places that were sought with the learned potential PET-MAD and ranked in r²SCAN+rVV10. Its back has the same ending, which is held too. Here its cell has 14 H, 80 O, 36 Zr, 5 C and 6 F in all, on 1.33 nm², which makes 0.75 of the added species per nm². Every OH bridges two Zr, whereas half of those on the like face of HfO₂ are terminal, so the two differ in their sites as well as their cation.", "definition": "A binding energy is the energy that takes one electron out of that atom's core shell, with the other electrons relaxed and the nuclei held, as in the main line of an X-ray photoelectron spectrum (XPS). It counts from the clean face's vacuum level, with the substrate's own lines held where they are on the clean face, as spectra are aligned in practice. A measured spectrum counts from the sample's Fermi level, and so lies several eV lower, so it's the distances between the lines here, the substrate's included, that compare with one. A shift is this line less the other, so that a positive one is a higher binding energy. Its initial-state part is the change in the depth of the shell's Kohn–Sham level without a hole, and its final-state part is the rest, which is negative where the hole is better screened. Satellites, multiplets and vibrations are left out.", "method": "Plane-wave PAW DFT in VASP 6.6.1, in r²SCAN, HSE06 and PBEsol, all on that one structure, with a cutoff of 450 eV, real-space projectors, Gaussian smearing of 0.05 eV, the Γ point, and the Coulomb kernel cut off across the vacuum. The PAW files are H, O, Zr_sv, C and F. Each energy is the difference of two self-consistent total energies, with and without the hole (ΔSCF). The hole is spherical and has no spin, and the rest of the core is frozen. The runs have no spin. The electron leaves the slab. Our own classical correction turns the thin slab, with a hole in every cell, into a thick solid with one hole. It treats the hole as a charge in a layered dielectric (after Komsa and Pasquarello, Phys. Rev. Lett. 110, 095505, 2013), whose permittivity is the slab's own answer to a field in r²SCAN. With a hole the bands' fillings are held, with few or no empty bands, so VASP's warnings of too few bands and of their order are expected. The energy is minimised until a step gains under 3 meV, or for at most 16 steps (twice, if those still gain over 30), in PBEsol from the ground state's orbitals, and then in each other functional from the last one's. That aims at the state which grows out of the ground state, though where the hole pulls an empty level down, electrons can drift into it. Charges are Bader's, from critic2, and count the hole's own. They're only a rough guide to a shift, since a hole makes its atom's basin swell, and the border between two atoms of one element moves easily. So a species' gain of Bader electrons overstates what the hole draws from the slab, most of all where its atom is bonded to the surface. A bond here is a distance within about 0.4 Å of the sum of two covalent radii.", "scale": "The calculation gives only differences, so each functional is made to match one measured line of each element, which no shift depends on: O 1s at 539.9 eV in H2O gas (as given by Ozaki et al., 2016); F 1s at 694.31 eV in HF gas (as given by Beach, 1985); C 1s at 290.84 eV in CH4 gas (as given by Wang and Chong, 2025); Zr 3d5/2 at 178.8 eV from the Fermi level in zirconium (as given by the X-Ray Data Booklet), with HSE06 made to match r²SCAN on ZrCl4 gas instead. ", "known_errors": "Our lab check was on OH, water and small molecules on oxides, half of them on TiO₂. r²SCAN missed 14 measured shifts between two lines of one element in one sample by 0.30 eV on average, or 11% of their mean size (HSE06 by 0.31 eV and PBEsol by 0.29 eV), and by 1.1 at most, and had the right sign in 14 of the 14 of 0.2 eV or more. It missed 4 distances between lines of unlike elements by 0.34 eV on average, or 0.16% (HSE06 by 0.26 eV and PBEsol by 0.53 eV), and by 0.5 at most. That met our own marks. It had no case like this one, with such a species on this sort of substrate, so these values' errors may be larger. A transition metal's own line in a compound is less sure: r²SCAN missed 6 measured shifts of Ti, Cr, Fe and Co between gases by 0.45 eV on average, or 18% (HSE06 by 0.30 eV). The scale of Zr is set in a metallic crystal, and carries over to other materials less well. On such scales r²SCAN's binding energies of gases were off from measurements by -0.1 to +0.1 eV for Sn, -1.2 to -0.3 eV for Ti, -1.1 to -0.3 eV for Cr, +0.3 to +0.4 eV for Fe and +0.2 to +0.9 eV for Co (at most 0.3%), and no other element was tested. A distance between such a line and another element's has that error too, and shifts between like compounds should be surer. On the molecules by which we chose the PAW files, r²SCAN's shifts differed on average from those of all-electron PySCF, whose whole core relaxes, by 0.03 eV for O (2%; 8 molecules; 0.05 eV in the final-state part alone), 0.03 eV for F (3%; 8 molecules; 0.01 eV in the final-state part alone), 0.05 eV for C (1%; 10 molecules; 0.03 eV in the final-state part alone) and 0.05 eV for Zr (2%; 4 molecules; 0.05 eV in the final-state part alone). In tests on a few insulators and semiconductors, a line moved by 0.03 eV on average and 0.16 at most with the holes twice as far apart, at the same coverage (21 holes, in PBEsol); by 0.03 eV on average and 0.10 at most with a thicker slab (9 holes, in PBEsol); by 0.01 eV on average and 0.08 at most with a finer k-mesh (15 holes, in PBEsol); by 0.03 eV on average and 0.13 at most with a cutoff of 600 eV and exact projectors (9 holes, in r²SCAN). Between our thin slabs of one compound, the distance of the substrate's own lines from each other varies by up to about 0.4 eV (0.7 in SrTiO₃). No shift of a surface species from a free molecule was checked against measurements, and such a one also has the error of the face's vacuum level. The lines are for this coverage, and include the field of the species in the other cells. In three PBEsol tests outside metals, a quarter of the coverage moved a line by 0.14 to 0.37 eV, or 14 to 27% of the species' change to the vacuum level. A line also depends on its structure: bonds 0.02 Å shorter moved one molecule's Hf 4f by 0.22 eV.", "substrate": {"about": "Its own lines are of a hole on one atom near the clean slab's middle, which is only 5 Å under its outermost atoms, moved by their initial-state shifts to the mean of that element's atoms there.", "binding_energy_eV": {"Zr 3d5/2": {"r²SCAN": 186.1, "HSE06": 186.12, "PBEsol": 185.78}, "O 1s": {"r²SCAN": 534.66, "HSE06": 534.63, "PBEsol": 534.83}}, "standard_deviation_of_those_atoms'_levels_in_r²SCAN_eV": {"Zr": 0.05, "O": 0.22}, "electronic_permittivity_in_the_slab's_middle_in_r²SCAN": 4.9, "change_of_the_vacuum_level_from_the_clean_face's_in_r²SCAN_eV": -0.02}, "lines": [{"line": "O 1s", "atom": "O1", "which_is": "O in C5HF6O2, bonded to C, and to Zr of the surface", "atoms_like_it_with_itself": 2, "bond_lengths_ang": {"C": [1.24], "surface Zr": [2.39]}, "height_over_the_clean_face's_outermost_heavy_atom_ang": 0.8, "doubt": "Its energy was slow to settle, probably as electrons drifted into a level that the hole pulls down. So every functional's value may include some or all of that transfer, and a measured line may be split, or lie higher. ", "binding_energy_eV": {"r²SCAN": 536.98, "HSE06": 536.97, "PBEsol": 536.97}, "shifts": [{"from": "the substrate's own line", "eV": {"r²SCAN": 2.32, "HSE06": 2.34, "PBEsol": 2.14}, "initial-state_part_in_r²SCAN_eV": 1.56, "final-state_part_in_r²SCAN_eV": 0.76}, {"from": "free Hhfac's O bonded to C", "eV": {"r²SCAN": -1.92, "HSE06": -1.94, "PBEsol": -1.97}, "initial-state_part_in_r²SCAN_eV": -0.51, "final-state_part_in_r²SCAN_eV": -1.41}], "in_r²SCAN": {"bader_charge_without_and_with_the_hole_e": [-1.2, -0.73], "species'_gain_of_bader_electrons_with_the_hole": 0.18, "range_of_the_like_atoms'_initial-state_shifts_from_this_one_eV": [0.0, 0.15], "correction_for_the_hole's_images_already_included_eV": 2.61}}, {"line": "F 1s", "atom": "F2", "which_is": "F in C5HF6O2, bonded to C", "atoms_like_it_with_itself": 6, "bond_lengths_ang": {"C": [1.34]}, "height_over_the_clean_face's_outermost_heavy_atom_ang": 1.7, "binding_energy_eV": {"r²SCAN": 693.29, "HSE06": 693.33, "PBEsol": 693.19}, "shifts": [{"from": "free Hhfac's F bonded to C (the mean of 6 such atoms, at 694.49 eV in r²SCAN, which lie from 694.41 to 694.63)", "eV": {"r²SCAN": -1.2, "HSE06": -1.2, "PBEsol": -1.25}, "initial-state_part_in_r²SCAN_eV": -0.11, "final-state_part_in_r²SCAN_eV": -1.09}], "in_r²SCAN": {"bader_charge_without_and_with_the_hole_e": [-0.68, 0.06], "species'_gain_of_bader_electrons_with_the_hole": 0.08, "range_of_the_like_atoms'_initial-state_shifts_from_this_one_eV": [-0.07, 0.26], "correction_for_the_hole's_images_already_included_eV": 2.77}}, {"line": "C 1s", "atom": "C3", "which_is": "C in C5HF6O2, bonded to O and 2 C", "atoms_like_it_with_itself": 2, "bond_lengths_ang": {"O": [1.24], "C": [1.42, 1.55]}, "height_over_the_clean_face's_outermost_heavy_atom_ang": 1.6, "rerun": "So r²SCAN and HSE06 were run again from r²SCAN's own ground state, which stops sooner, with less of that transfer, and those are the values here. Where a transfer is real, the first value may be the better one. PBEsol's correction for the images takes the new dipole too. At first r²SCAN gave 292.55 eV.", "doubt": "Its energy was slow to settle, probably as electrons drifted into a level that the hole pulls down. So every functional's value may include some or all of that transfer, and a measured line may be split, or lie higher. ", "binding_energy_eV": {"r²SCAN": 292.72, "HSE06": 293.03, "PBEsol": 292.54}, "shifts": [{"from": "free Hhfac's C bonded to O and 2 C (the mean of 2 such atoms, at 294.40 eV in r²SCAN, which lie from 294.33 to 294.47)", "eV": {"r²SCAN": -1.68, "HSE06": -1.58, "PBEsol": -1.77}, "initial-state_part_in_r²SCAN_eV": -0.2}], "in_r²SCAN": {"bader_charge_without_and_with_the_hole_e": [0.94, -0.17], "species'_gain_of_bader_electrons_with_the_hole": 0.26, "range_of_the_like_atoms'_initial-state_shifts_from_this_one_eV": [0.0, 0.07], "correction_for_the_hole's_images_already_included_eV": 2.62}}, {"line": "C 1s", "atom": "C4", "which_is": "C in C5HF6O2, bonded to 3 F and C", "atoms_like_it_with_itself": 2, "bond_lengths_ang": {"F": [1.34, 1.34, 1.34], "C": [1.55]}, "height_over_the_clean_face's_outermost_heavy_atom_ang": 2.4, "binding_energy_eV": {"r²SCAN": 297.45, "HSE06": 297.76, "PBEsol": 297.2}, "shifts": [{"from": "free Hhfac's C bonded to 3 F and C (the mean of 2 such atoms, at 298.93 eV in r²SCAN, which lie from 298.76 to 299.11)", "eV": {"HSE06": -1.45, "PBEsol": -1.52}, "initial-state_part_in_r²SCAN_eV": -0.29, "final-state_part_in_r²SCAN_eV": -1.19}], "in_r²SCAN": {"bader_charge_without_and_with_the_hole_e": [1.84, 0.91], "species'_gain_of_bader_electrons_with_the_hole": 0.12, "range_of_the_like_atoms'_initial-state_shifts_from_this_one_eV": [0.0, 0.28], "correction_for_the_hole's_images_already_included_eV": 2.8}}, {"line": "C 1s", "atom": "C5", "which_is": "C in C5HF6O2, bonded to H and 2 C", "atoms_like_it_with_itself": 1, "bond_lengths_ang": {"H": [1.08], "C": [1.39, 1.42]}, "height_over_the_clean_face's_outermost_heavy_atom_ang": 2.0, "binding_energy_eV": {"r²SCAN": 290.1, "HSE06": 290.14, "PBEsol": 290.1}, "shifts": [{"from": "free Hhfac's C bonded to H and 2 C", "eV": {"r²SCAN": -1.69, "HSE06": -1.7, "PBEsol": -1.71}, "initial-state_part_in_r²SCAN_eV": -0.32, "final-state_part_in_r²SCAN_eV": -1.37}], "in_r²SCAN": {"bader_charge_without_and_with_the_hole_e": [-0.04, -1.23], "species'_gain_of_bader_electrons_with_the_hole": 0.16, "correction_for_the_hole's_images_already_included_eV": 2.69}}, {"line": "Zr 3d5/2", "atom": "Zr6", "which_is": "surface Zr bonded to 6 O, and to O of the species", "atoms_like_it_with_itself": 2, "bond_lengths_ang": {"O": [2.05, 2.08, 2.12, 2.14, 2.23, 2.29], "species O": [2.39]}, "height_over_the_clean_face's_outermost_heavy_atom_ang": -1.5, "binding_energy_eV": {"r²SCAN": 186.19, "HSE06": 186.23, "PBEsol": 185.87}, "shifts": [{"from": "the substrate's own line", "eV": {"r²SCAN": 0.09, "HSE06": 0.11, "PBEsol": 0.09}, "initial-state_part_in_r²SCAN_eV": 0.04, "final-state_part_in_r²SCAN_eV": 0.05}], "in_r²SCAN": {"bader_charge_without_and_with_the_hole_e": [2.67, 2.72], "range_of_the_like_atoms'_initial-state_shifts_from_this_one_eV": [0.0, 0.09], "correction_for_the_hole's_images_already_included_eV": 2.27}}, {"line": "O 1s", "atom": "O7", "which_is": "surface O bonded to 2 H and Zr", "atoms_like_it_with_itself": 1, "bond_lengths_ang": {"H": [0.97, 0.98], "Zr": [2.33]}, "hydrogen_bonds": ["donated to O, 1.94 Å from the H"], "height_over_the_clean_face's_outermost_heavy_atom_ang": 0.9, "binding_energy_eV": {"r²SCAN": 538.81, "HSE06": 538.83, "PBEsol": 538.69}, "shifts": [{"from": "the substrate's own line", "eV": {"r²SCAN": 4.15, "HSE06": 4.2, "PBEsol": 3.86}, "initial-state_part_in_r²SCAN_eV": 2.05, "final-state_part_in_r²SCAN_eV": 2.1}], "in_r²SCAN": {"bader_charge_without_and_with_the_hole_e": [-1.33, null], "correction_for_the_hole's_images_already_included_eV": 2.56}}], "agreement_of_the_functionals": {"shifts_whose_sign_they_agree_on": 7, "shifts_whose_sign_they_disagree_on": 0, "other_shifts_within_0.1_eV_of_zero_in_one_or_more": 1, "their_mean_span": "0.12 eV, or 6% of the shifts' mean size"}, "clean_face's_top_atoms'_binding_energies_in_r²SCAN_eV": ["O bonded to H and 2 Zr, 0.0 Å deep: 535.68", "O bonded to H and 2 Zr, 0.3 Å deep: 536.22", "Zr bonded to 7 O, 1.2 Å deep: 186.55", "O bonded to 3 Zr, 1.2 Å deep: 534.07", "Zr bonded to 6 O, 1.7 Å deep: 185.88", "O bonded to 4 Zr, 2.6 Å deep: 534.58", "Zr bonded to 7 O, 2.0 Å deep: 186.24", "O bonded to 3 Zr, 1.8 Å deep: 534.34", "O bonded to 3 Zr, 2.8 Å deep: 534.17"], "structure": {"about": "In Å, with z along the outward normal. The atoms with lines are numbered, and the rest of the species and the slab's nearest atoms follow.", "cell_ang": [[11.97, 0.0, 0.0], [-4.981, 11.115, 0.0], [0.0, 0.0, 24.0]], "atoms": ["O1 0.00 0.00 0.00", "F2 0.45 -2.43 0.92", "C3 -0.83 -0.41 0.82", "C4 -0.48 -1.72 1.57", "C5 -2.06 0.18 1.19", "Zr6 0.41 -0.31 -2.34", "O7 0.28 3.54 0.08", "C -2.57 1.33 0.59", "O -2.02 2.04 -0.28", "C -3.98 1.78 1.05", "F -4.03 1.95 2.38", "F -4.91 0.84 0.74", "F -4.35 2.93 0.48", "F -0.01 -1.44 2.80", "F -1.57 -2.50 1.73", "H -2.65 -0.30 1.95", "H -0.33 4.27 0.19", "H -0.25 2.72 0.12", "O 0.38 -0.74 -4.34", "O 2.39 0.27 -2.60", "O -0.86 -1.91 -1.76", "O -0.03 1.76 -2.07", "H -3.30 -0.75 -0.39", "O 1.66 -2.12 -1.98", "O -1.70 0.11 -3.12", "Zr -2.09 2.11 -2.58", "Zr 0.94 3.67 -2.15", "H -2.32 -3.48 -0.40", "O -0.19 5.53 -1.69", "O 2.62 2.61 -1.16", "O -4.04 1.49 -2.16", "H 3.05 3.11 -0.46", "H 2.36 -4.07 -0.54", "O -3.79 -1.15 -1.11", "Zr -5.52 -0.10 -2.05", "O -3.19 3.92 -2.40", "Zr -5.21 3.32 -2.44", "O -6.49 1.83 -1.71", "O -1.86 -4.22 -0.82", "Zr 0.13 -3.79 -2.04"]}, "run_times": ["the ground state of a slab in VASP, in PBEsol and then r²SCAN and then HSE06, with its answer to a field (141 atoms): 4,768 s on 16 vCPUs (AMD EPYC).", "a core hole of a slab in VASP, in PBEsol and then r²SCAN and then HSE06, 7 runs (141 atoms): 2,219 to 3,370 s each on 16 vCPUs (AMD EPYC).", "a core hole of a slab in VASP, in r²SCAN and then HSE06 (141 atoms): 3,217 s on 16 vCPUs (AMD EPYC)."]}